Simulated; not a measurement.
{"formula": "C2N3S3", "space_group": "P2_1/c", "property": "relaxed structure and formation energy", "method": {"name": "r²SCAN+rVV10", "program": "dft", "known_error": "On crystals of molecules or chains in our tests, it missed measured formation enthalpies by 0.07 eV per atom and volumes by 3% on average. Its competing phases and elements may have used any of our builds. Put on one zero, their energies agreed within 0.13 meV per atom in nine of ten, but about one magnetic run in fifty ended in another state."}, "notes": ["The hull is built from a list of measured and predicted phases of these elements, in the same method. Most of those were relaxed by a learned potential and then loosely by DFT, which in a few left the potential's cell as it was.", "The cohesive energy is relative to free atoms, and not to free molecules.", "A label such as C1 counts that element's sites, in the structure's order.", "The formation energy is relative to graphite, N₂ molecules and orthorhombic S₈.", "Its gap is called direct or indirect in the zone of the magnetic cell, which is twice as large as the crystal's primitive cell and folds its bands.", "r²SCAN+rVV10 can choose the wrong magnetic order, or give one to a crystal that really has none."], "caution": "Some of these results are doubtful; see the notes after them.", "structure": {"cell": {"a": 9.33, "b": 3.573, "c": 14.919, "beta": 104.67}, "sites": [["C", "4e", 0.1746, 0.2423, 0.0843], ["C", "4e", 0.3205, 0.1224, 0.6274], ["N", "4e", 0.1503, 0.1919, 0.9943], ["N", "4e", 0.187, 0.192, 0.7566], ["N", "4e", 0.4047, 0.0698, 0.5699], ["S", "4e", 0.0652, 0.1793, 0.1608], ["S", "4e", 0.3035, 0.1858, 0.4661], ["S", "4e", 0.3514, 0.062, 0.7459]], "relaxed_in": "r²SCAN+rVV10", "before_relaxation": {"source": "a measured one from the Crystallography Open Database", "space_group": "P2_1/c", "cell": {"a": 9.439, "b": 3.71, "c": 15.055, "beta": 104.55}, "sites": [["C", "4e", 0.175, 0.2484, 0.0848], ["C", "4e", 0.3176, 0.114, 0.6271], ["N", "4e", 0.1513, 0.1948, 0.9959], ["N", "4e", 0.1852, 0.1804, 0.7553], ["N", "4e", 0.4012, 0.0631, 0.5704], ["S", "4e", 0.0663, 0.182, 0.1606], ["S", "4e", 0.3025, 0.1835, 0.4681], ["S", "4e", 0.3474, 0.0466, 0.7445]]}}, "values": {"formation_energy_eV_per_atom": 0.42, "energy_above_hull_meV_per_atom": 438, "cohesive_energy_eV_per_atom": 4.46, "band_gap_eV": 0.76, "gap_is_direct": true, "least_direct_gap_eV": 0.76, "density_g_per_cm3": 2.24, "volume_Å3_per_atom": 15.04, "magnetic_order": "antiferromagnetic", "kind_of_order_is_decided_in_this_method": true, "net_moment_μB_per_formula_unit": 0.0, "dimensions_of_bonding": 0, "is_polar": false, "nearest_neighbours_Å": {"C–N": 1.32, "N–S": 1.65}, "neighbours": {"C1 and C2": "1 N at 1.32 Å, 1 C at 1.43 Å (N–C–C 114°) and 1 S at 1.73 Å", "N1 and N3": "1 C at 1.32 Å and 1 S at 1.65 Å (C–N–S 106 to 107°)", "N2": "2 S at 1.65 Å (117° apart)", "S1 and S3": "1 N at 1.65 Å and 1 C at 1.73 Å (N–S–C 98°)", "S2": "2 N at 1.65 Å (99° apart)"}, "lowest_mixture_of_other_formulas": [{"formula": "N2", "space_group": "P4_2/mnm", "share_of_atoms": 0.375, "formation_energy_eV_per_atom": -0.047, "structure_is_from": "the Materials Project"}, {"formula": "S", "share_of_atoms": 0.375}, {"formula": "C", "share_of_atoms": 0.25}], "energy_above_that_mixture_meV_per_atom": 438}, "measured": ["Measured at 295 K: a = 9.439 Å, b = 3.710 Å, c = 15.055 Å and β = 104.55° (Richardson et al., CrystEngComm, 2021; COD 7242874). The relaxed volume is 5.7% smaller. In the measured cell, the relaxed fractional coordinates put every atom within 0.07 Å of its measured place."], "notes_on_the_results": {"notes": ["DFT reaches this structure both by itself and after a learned potential has taken the relaxation's first steps. No distortion of lower symmetry was looked for, except any that an order of spins or orbitals brings, so the crystal may be unstable against one.", "Its volume ends 6% smaller than in the measured structure from which it began. The calculation leaves out thermal and zero-point expansion.", "The strongest bonds, judged by their lengths, form separate C₂N₃S₃ groups, and the shortest contact between those is N–S at 2.97 Å.", "No other structure of this formula was found to lie lower.", "Where a spin is spread over several atoms, as here, the gap in r²SCAN+rVV10 was typically about half of HSE06's in our tests."]}, "run_times": {"relaxation_and_ground_state": ["The learned potential PET-MAD, first guess at the structure, which DFT may not use (32 atoms): 14 s on 4 vCPUs (Intel Xeon).", "r²SCAN+rVV10 single point, 25 runs: from 4 s (32 atoms, 24 k-points, light settings) to 46 s (32 atoms, 72 k-points, spin-polarised, light settings) on 16 vCPUs, summing to 6.3 min.", "r²SCAN+rVV10 relaxation, 8 runs (spin-polarised): from 15 s (32 atoms, 18 k-points, 6 steps) to 83 s (64 atoms, 25 k-points, 11 steps) on 16 vCPUs (AMD EPYC), summing to 6.1 min.", "r²SCAN+rVV10 single point with band energies, 3 runs (64 atoms, 50 k-points, spin-polarised): from 83 s (bands at 37 k-points) to 3.5 min (bands at 110 k-points) on 16 vCPUs (AMD EPYC), summing to 6.3 min.", "Together these used 5.0 vCPU-hours."]}}